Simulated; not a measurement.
{"formula": "PdPtBi6", "space_group": "R-3", "property": "Bader charges", "method": {"name": "r²SCAN+rVV10, with Bader's analysis of the density", "program": "our DFT code", "known_error": "In our tests on over 100 crystals, our DFT code's and VASP's mean charges of an element differed by 0.01 e in the median, and by about 0.3 e at most, in perchlorates, where our DFT code's match a calculation with all the electrons."}, "notes": ["A Bader charge is not an oxidation state: in a salt it's usually smaller, and in an alloy it also counts how the atoms share the space.", "Our own script averages the atoms' charges, and gives any maximum of the density on a bond between two like atoms of a non-metal or metalloid to those atoms.", "Electrons between the atoms, as in an electride, count as an atom's unless the density has a maximum there.", "The values leave out spin–orbit coupling."], "structure": {"cell": {"a": 6.831, "c": 16.29}, "sites": [["Pd", "3a", 0, 0, 0], ["Pt", "3b", 0, 0, 0.5], ["Bi", "18f", 0.0126, 0.2991, 0.2553]], "relaxed_in": "r²SCAN+rVV10", "starting_structure": "a calculated one from the Alexandria database"}, "values": {"mean_charges_e": {"Pd": -0.54, "Pt": -0.91, "Bi": 0.24}, "mean_basin_volumes_Å3": {"Pd": 21.8, "Pt": 24.2, "Bi": 28.9}}, "ground_state": {"method": "r²SCAN+rVV10", "program": "our DFT code", "energy_above_hull_meV_per_atom": 82, "magnetic_order": "none"}, "run_times": {"this_property": ["Our DFT code, r²SCAN+rVV10 single point with Bader charges (8 atoms, 432 k-points): 12 s on 16 vCPUs (Intel Xeon)."]}}